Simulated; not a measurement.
{"formula": "CaCu3O4", "space_group": "Pm-3n", "property": "shifts of the vibrations at Γ with pressure", "method": {"name": "harmonic modes at Γ, from force constants by displacements in r²SCAN, in cells with 1% less and more volume, with the shape and atoms relaxed, in the same magnetic order", "program": "The DFT code, with our own scripts for the modes and their slopes", "known_error": "We haven't tested a magnet's slopes against measurement, but in 14 insulators without moments, half of 62 measured slopes, all under 10 cm⁻¹ per GPa, were met within 0.4."}, "notes": ["A Grüneisen parameter is −d ln ν/d ln V, and a slope is that times the frequency over the bulk modulus, both at zero pressure and 0 K.", "In our tests, two codes' Grüneisen parameters differed by up to 0.15 for lines above 170 cm⁻¹, and mostly by up to 0.4 for those from 90 to 150, and none under 90 was compared. For a line near 90 cm⁻¹ that pressure softens fast, they were −5.9 and −4.4.", "Polar modes are taken at their transverse frequencies.", "The magnetic order lowers the symmetry, and so splits some lines. Their means are given.", "The remaining notes are on the crystal's structure and ground state.", "r²SCAN can choose the wrong magnetic order, or give one to a crystal that really has none."], "caution": "The crystal's structure or ground state is in some doubt; see the notes after the results.", "structure": {"cell": {"a": 5.544}, "sites": [["Ca", "2a", 0, 0, 0], ["Cu", "6c", 0.25, 0, 0.5], ["O", "8e", 0.25, 0.25, 0.25]], "relaxed_in": "r²SCAN", "starting_structure": "a calculated one from the Materials Project"}, "values": {"highest_mode_slope_cm-1_per_GPa": 4.5, "highest_mode_gruneisen_parameter": 1.38, "least_gruneisen_parameter_of_modes_from_50_cm-1": 0.12, "modes": [{"frequency_cm-1": 154, "symmetry": "T1g", "allowed_in": "neither Raman nor infrared", "gruneisen_parameter": 0.8, "slope_cm-1_per_GPa": 0.7, "kinetic_energy_and_motion": "Cu 74%, O 26%"}, {"frequency_cm-1": 160, "symmetry": "A2g", "allowed_in": "neither Raman nor infrared", "gruneisen_parameter": 0.8, "slope_cm-1_per_GPa": 0.8, "kinetic_energy_and_motion": "Cu 100%"}, {"frequency_cm-1": 170, "symmetry": "T1u", "allowed_in": "infrared", "gruneisen_parameter": 0.12, "slope_cm-1_per_GPa": 0.1, "kinetic_energy_and_motion": "Cu 95%"}, {"frequency_cm-1": 182, "symmetry": "Eg", "allowed_in": "Raman", "gruneisen_parameter": 0.88, "slope_cm-1_per_GPa": 0.9, "kinetic_energy_and_motion": "Cu 99%"}, {"frequency_cm-1": 192, "symmetry": "T2g", "allowed_in": "Raman", "gruneisen_parameter": 2.02, "slope_cm-1_per_GPa": 2.3, "kinetic_energy_and_motion": "Cu 70%, O 30%"}, {"frequency_cm-1": 213, "symmetry": "T2u", "allowed_in": "neither Raman nor infrared", "gruneisen_parameter": 2.04, "slope_cm-1_per_GPa": 2.6, "kinetic_energy_and_motion": "Ca 58%, Cu 41%"}, {"frequency_cm-1": 245, "symmetry": "T1u", "allowed_in": "infrared", "gruneisen_parameter": 0.93, "slope_cm-1_per_GPa": 1.4, "kinetic_energy_and_motion": "Ca 74%, Cu 20%"}, {"frequency_cm-1": 280, "symmetry": "A2u", "allowed_in": "neither Raman nor infrared", "gruneisen_parameter": 1.84, "slope_cm-1_per_GPa": 3.0, "kinetic_energy_and_motion": "O 100%"}, {"frequency_cm-1": 319, "symmetry": "T2u", "allowed_in": "neither Raman nor infrared", "gruneisen_parameter": 1.24, "slope_cm-1_per_GPa": 2.4, "kinetic_energy_and_motion": "Cu 56%, Ca 42%"}, {"frequency_cm-1": 323, "symmetry": "Eu", "allowed_in": "neither Raman nor infrared", "gruneisen_parameter": 2.62, "slope_cm-1_per_GPa": 5.0, "kinetic_energy_and_motion": "O 100%; stretches Cu–O"}, {"frequency_cm-1": 357, "symmetry": "T1g", "allowed_in": "neither Raman nor infrared", "gruneisen_parameter": 1.75, "slope_cm-1_per_GPa": 3.7, "kinetic_energy_and_motion": "O 82%, Cu 18%"}, {"frequency_cm-1": 404, "symmetry": "T2g", "allowed_in": "Raman", "gruneisen_parameter": 2.16, "slope_cm-1_per_GPa": 5.2, "kinetic_energy_and_motion": "O 70%, Cu 30%; stretches Cu–O"}, {"frequency_cm-1": 410, "symmetry": "T1u", "allowed_in": "infrared", "gruneisen_parameter": 1.64, "slope_cm-1_per_GPa": 4.0, "kinetic_energy_and_motion": "O 84%"}, {"frequency_cm-1": 503, "symmetry": "T1g", "allowed_in": "neither Raman nor infrared", "gruneisen_parameter": 1.82, "slope_cm-1_per_GPa": 5.4, "kinetic_energy_and_motion": "O 92%; stretches Cu–O"}, {"frequency_cm-1": 504, "symmetry": "A2g", "allowed_in": "neither Raman nor infrared", "gruneisen_parameter": 1.1, "slope_cm-1_per_GPa": 3.3, "kinetic_energy_and_motion": "O 100%"}, {"frequency_cm-1": 505, "symmetry": "T1u", "allowed_in": "infrared", "gruneisen_parameter": 1.84, "slope_cm-1_per_GPa": 5.5, "kinetic_energy_and_motion": "O 87%; stretches Cu–O"}, {"frequency_cm-1": 514, "symmetry": "T2u", "allowed_in": "neither Raman nor infrared", "gruneisen_parameter": 1.63, "slope_cm-1_per_GPa": 5.0, "kinetic_energy_and_motion": "O 97%; stretches Cu–O"}, {"frequency_cm-1": 542, "symmetry": "Eg", "allowed_in": "Raman", "gruneisen_parameter": 1.38, "slope_cm-1_per_GPa": 4.5, "kinetic_energy_and_motion": "O 99%; stretches Cu–O"}], "bulk_modulus_GPa": 168}, "ground_state": {"method": "r²SCAN", "program": "dft", "energy_above_hull_meV_per_atom": 0, "magnetic_order": "antiferromagnetic"}, "notes_on_the_results": {"notes": ["A separate calculation of its harmonic spectrum, by frozen waves, found no imaginary mode at its own wavevectors.", "The remaining notes are on the crystal's structure and ground state.", "In its magnetic order, a distortion strains the crystal by up to 0.2% and shifts atoms by up to 0.03 Å, which is averaged out in the structure that is given.", "Without a U, the gap in r²SCAN of a compound with moments on an open d shell can be several times too narrow."]}, "run_times": {"this_property": ["r²SCAN relaxation in a fixed cell, 5 runs (32 atoms, 128 k-points, spin-polarised): from 26 s (1 step) to 47 s (4 steps) on 16 vCPUs (AMD EPYC), summing to 2.8 min.", "r²SCAN finite-difference Γ-point phonons with their ground state, 3 runs (32 atoms, 128 k-points, spin-polarised): 13 to 24 min each on 16 vCPUs (AMD EPYC), summing to 50 min.", "Together these used 14 vCPU-hours."]}}